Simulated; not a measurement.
{"formula": "CaIrF6", "space_group": "Fm-3m", "property": "Mössbauer parameters", "of": {"nucleus": "193Ir"}, "method": {"name": "r²SCAN", "program": "dft", "known_error": "These runs use the DFT code's usual PAW data, as the ground state did."}, "notes": ["The hyperfine field rests on the calculated magnetic order, leaves out its orbital and dipolar parts, which can be as large, and isn't given as a value. It has hardly been tested at this nucleus, and may be several times off.", "Spin–orbit coupling is left out, which can move the gradients at and beside Ir. In our tests it moved some heavy elements' by next to nothing, and Bi's in Bi₂Se₃ by over half.", "The gradients are those of the magnetic state, whose order, uneven filling of the orbitals or slight distortion can give a site a gradient or an asymmetry that the structure's symmetry forbids.", "The gradient at Ir depends on how its open d shell is filled, which spin–orbit coupling, left out here, can change. In our tests on four salts of Fe with nearly degenerate d orbitals, the splittings were mostly 1.6 to 3 times too large.", "The remaining notes are on the crystal's structure and ground state.", "The magnetic orders were compared without spin–orbit coupling, which is strong on Ir, and can change which is lowest.", "r²SCAN can choose the wrong magnetic order, or give one to a crystal that really has none."], "caution": "The crystal's structure or ground state is in some doubt; see the notes after the results.", "structure": {"cell": {"a": 8.355}, "sites": [["Ca", "4a", 0, 0, 0], ["Ir", "4b", 0.5, 0.5, 0.5], ["F", "24e", 0.2681, 0, 0]], "relaxed_in": "r²SCAN", "starting_structure": "a calculated one from the Alexandria database"}, "values": {"sites": {"Ir": {"isomer_shift_mm_per_s": -1.79, "quadrupole_splitting_mm_per_s": -7.25, "Vzz_1e21_V_per_m2": -47.0, "asymmetry": 0, "Vzz_axis": "along ⟨100⟩ (towards a neighbouring F)", "contact_hyperfine_field_T": null}}}, "ground_state": {"method": "r²SCAN", "program": "dft", "energy_above_hull_meV_per_atom": 14, "magnetic_order": "ferromagnetic", "kind_of_order_is_decided_in_this_method": false}, "notes_on_the_results": {"notes": ["The parameters are for atoms at rest. Velocities are for the γ ray of 73 keV. The splitting has the sign of eQVzz, for the ground level's tabulated quadrupole moment Q of +751 mb (Stone, IAEA, INDC(NDS)-0833, 2021).", "At Ir the calculation gives a contact hyperfine field of −49.8 T, counted as positive along the crystal's net spin moment.", "By Löwdin's projections in the DFT code, Ir's d orbitals hold 6.66 electrons, and dxy + dx²−y² − (dxz + dyz)/2 − dz² is −0.69, with z along the axis of Vzz. These counts move charge from anions to cations, so they compare only between sites with like neighbours, and to about 0.03 electron. A positive imbalance makes Vzz more positive, but uneven p orbitals, which aren't counted, often outweigh it.", "The isomer shift is against Ir metal, from the density at the nucleus by a straight line that is fitted to the measured shifts of 7 sites. So few sites make the known error itself unsure, and five of them are complex ions, which we calculated in salts of our own choice.", "The structure's symmetry would allow no gradient at Ir, but the calculated crystal lies slightly off that symmetry, by too little to be shown.", "The remaining notes are on the crystal's structure and ground state.", "The crystal lies 14 meV per atom above another structure of this formula, one built by analogy with a form of CaRhF₆, in space group R-3.", "The magnetic order is undecided, since the lowest states are too close to rank with confidence.", "The gap depends on the order: in r²SCAN and on the same k-points, another state, with opposed spins and no net moment, has a gap that is 0.08 eV wider.", "A distortion to a lower symmetry shifts atoms by up to 0.04 Å, which is averaged out in the structure that is given.", "Without a U, the gap in r²SCAN of a compound with moments on an open d shell can be several times too narrow.", "We don't give the band gap with spin–orbit coupling, which is in doubt."]}, "run_times": {"this_property": ["r²SCAN single point with electric field gradients (16 atoms, 150 k-points, spin-polarised): 45 s on 4 vCPUs (Intel Xeon).", "r²SCAN single point (16 atoms, 150 k-points, spin-polarised): 66 s on 4 vCPUs (AMD EPYC).", "Together these used 7.4 vCPU-minutes."]}}